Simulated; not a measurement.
{"formula": "KAsP2O8", "space_group": "R-3", "property": "relaxed structure and formation energy", "method": {"name": "r²SCAN", "program": "dft", "known_error": "On oxides and halides in our tests, it missed measured formation enthalpies by 0.07 eV per atom and volumes by 1% on average. Its competing phases and elements may have used any of our builds. Put on one zero, their energies agreed within 0.13 meV per atom in nine of ten, but about one magnetic run in fifty ended in another state."}, "notes": ["A learned potential took the relaxation's first steps, and DFT finished it. No distortion of lower symmetry was looked for, except any that an order of spins or orbitals brings, so the crystal may be unstable against one.", "The hull is built from a list of measured and predicted phases of these elements, in the same method. Most of those were relaxed by a learned potential and then loosely by DFT, which in a few left the potential's cell as it was.", "A label such as O1 counts that element's sites, in the structure's order.", "The gap in r²SCAN is typically 20 to 30% too narrow, by our tests."], "caution": "Some of these results are doubtful; see the notes after them.", "structure": {"cell": {"a": 4.615, "c": 25.45}, "sites": [["K", "3a", 0, 0, 0], ["As", "3b", 0, 0, 0.5], ["P", "6c", 0, 0, 0.2312], ["O", "6c", 0, 0, 0.2893], ["O", "18f", 0.0008, 0.3714, 0.8756]], "relaxed_in": "r²SCAN", "before_relaxation": {"source": "a calculated one from the Alexandria database", "space_group": "R-3", "cell": {"a": 4.69, "c": 26.002}, "sites": [["K", "3a", 0, 0, 0], ["As", "3b", 0, 0, 0.5], ["P", "6c", 0, 0, 0.2308], ["O", "6c", 0, 0, 0.2881], ["O", "18f", 0.0019, 0.3738, 0.8757]]}}, "values": {"formation_energy_eV_per_atom": -2.054, "energy_above_hull_meV_per_atom": 0, "cohesive_energy_eV_per_atom": 4.82, "band_gap_eV": 4.25, "gap_is_direct": false, "least_direct_gap_eV": 4.39, "density_g_per_cm3": 3.23, "volume_Å3_per_atom": 13.04, "magnetic_order": "none", "dimensions_of_bonding": 3, "is_polar": false, "nearest_neighbours_Å": {"P–O": 1.48, "As–O": 1.81, "K–O": 2.89}, "neighbours": {"K": "6 O at 2.89 Å", "As": "6 O at 1.81 Å [AsO₆ octahedron]", "P": "4 O (1 at 1.48 and 3 at 1.56 Å)", "O1": "1 P at 1.48 Å and 3 K at 2.89 Å", "O2": "1 P at 1.56 Å and 1 As at 1.81 Å (P–O–As 136°)"}, "lowest_mixture_of_other_formulas": [{"formula": "AsPO5", "space_group": "P2_12_12_1", "share_of_atoms": 0.583, "formation_energy_eV_per_atom": -1.743, "structure_is_from": "the Materials Project"}, {"formula": "KPO3", "space_group": "P2_1/c", "share_of_atoms": 0.417, "formation_energy_eV_per_atom": -2.45, "structure_is_from": "the Materials Project"}], "energy_above_that_mixture_meV_per_atom": -16}, "notes_on_the_results": {"notes": ["Through its 6 O, As shares corners with 6 P. Through its 4 O, P shares corners with 3 As. That count leaves out K.", "The formation energy is relative to bcc K, black As (not its usual form), black P (measured enthalpies usually start from red P or else from white P, which lies higher) and O₂ molecules.", "Another structure of this formula, one from OQMD in space group P-3, lies 2 meV per atom below the crystal, which counts as a tie, and has nearly the same volume.", "No moments survive from a start with parallel spins.", "The band gap is indirect, from the zone-boundary point k = (0, 0, 1.5) to Γ. The least direct gap lies at a point near k = (0, 0, 0.69). Here k is in the reciprocal axes of the conventional cell."]}, "run_times": {"relaxation_and_ground_state": ["The learned potential PET-MAD, first guess at the structure, which DFT may not use (12 atoms): 11 s on 4 vCPUs (AMD EPYC).", "r²SCAN single point, 2 runs (12 atoms): 12 s (64 k-points, spin-polarised) and 16 s (256 k-points) on 4 vCPUs (Intel Xeon).", "r²SCAN relaxation (12 atoms, 64 k-points, 6 steps): 17 s on 4 vCPUs (Intel Xeon).", "r²SCAN single point with band energies, 5 runs (12 atoms, 64 k-points): from 8 s (bands at 7 k-points) to 17 s (bands at 68 k-points) on 4 vCPUs (Intel Xeon), summing to 50 s.", "Together these used 7.1 vCPU-minutes."]}}